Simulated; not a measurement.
{"formula": "Ba2Zr6PCl17", "space_group": "I4/m", "property": "electric field gradients and quadrupole couplings", "method": {"name": "r²SCAN+rVV10", "program": "dft", "known_error": "In our tests on 74 crystals, none a known magnet or with a U, 83 quadrupole couplings lay typically 10% from the measured ones, but small ones can be far off, and in four salts with nearly degenerate d orbitals Fe's Mössbauer splittings were mostly 1.6 to 3 times too large."}, "notes": ["The gradients are for atoms at rest. Vzz is the tensor's principal value of largest size. A coupling is the size of eQVzz/h, for the isotope's tabulated quadrupole moment Q (Stone, IAEA, INDC(NDS)-0833, 2021). A site's number counts its element's sites in the structure's order.", "The gradients are those of the magnetic state, whose order, uneven filling of the orbitals or slight distortion can give a site a gradient or an asymmetry that the structure's symmetry forbids. Where it makes a site's atoms differ, the largest is given. An NQR line leaves out the hyperfine field of that order, which would split it.", "The remaining notes are on the crystal's structure and ground state.", "r²SCAN+rVV10 can choose the wrong magnetic order, or give one to a crystal that really has none."], "caution": "The crystal's structure or ground state is in some doubt; see the notes after the results.", "values": {"sites": {"Ba": {"Vzz_1e21_V_per_m2": -5.68, "asymmetry": 0.0, "isotope": "137Ba", "quadrupole_coupling_size_MHz": 32.4, "highest_NQR_line_MHz": 16.2}, "Zr1": {"Vzz_1e21_V_per_m2": -4.49, "asymmetry": 0.0, "isotope": "91Zr", "quadrupole_coupling_size_MHz": 19.1, "highest_NQR_line_MHz": 5.74}, "Zr2": {"Vzz_1e21_V_per_m2": -6.8, "asymmetry": 0.3, "isotope": "91Zr", "quadrupole_coupling_size_MHz": 28.9, "highest_NQR_line_MHz": 8.53}, "P": {"Vzz_1e21_V_per_m2": 0.31, "asymmetry": 0.0}, "Cl1": {"Vzz_1e21_V_per_m2": 12.0, "asymmetry": 0.0, "Vzz_axis": "along c (towards a neighbouring Zr)", "isotope": "35Cl", "quadrupole_coupling_size_MHz": 23.7, "highest_NQR_line_MHz": 11.8}, "Cl2": {"Vzz_1e21_V_per_m2": 4.32, "asymmetry": 0.54, "Vzz_axis": "at right angles to c (towards a neighbouring Zr)", "isotope": "35Cl", "quadrupole_coupling_size_MHz": 8.53, "highest_NQR_line_MHz": 4.47}, "Cl3": {"Vzz_1e21_V_per_m2": -5.38, "asymmetry": 0.23, "Vzz_axis": "along c", "isotope": "35Cl", "quadrupole_coupling_size_MHz": 10.6, "highest_NQR_line_MHz": 5.36}, "Cl4": {"Vzz_1e21_V_per_m2": -6.66, "asymmetry": 0.32, "Vzz_axis": "at right angles to c", "isotope": "35Cl", "quadrupole_coupling_size_MHz": 13.1, "highest_NQR_line_MHz": 6.68}}}, "structure": {"cell": {"a": 11.43, "c": 10.024}, "sites": [["Ba", "4d", 0, 0.5, 0.25], ["Zr", "4e", 0, 0, 0.24], ["Zr", "8h", 0.0807, 0.1928, 0], ["P", "2a", 0, 0, 0], ["Cl", "2b", 0, 0, 0.5], ["Cl", "8h", 0.1484, 0.4093, 0], ["Cl", "8h", 0.1212, 0.7048, 0], ["Cl", "16i", 0.0842, 0.2124, 0.2559]], "relaxed_in": "r²SCAN+rVV10", "starting_structure": "a guess, made by putting other elements into another crystal's structure, and relaxing or resizing it with learned potentials"}, "ground_state": {"method": "r²SCAN+rVV10", "program": "dft", "energy_above_hull_meV_per_atom": 45, "magnetic_order": "antiferromagnetic"}, "notes_on_the_results": {"notes": ["By Löwdin's projections, Cl1's p orbital along the axis of Vzz holds 1.70 electrons, and the two across it 1.91 each on average; Cl3's p orbital along the axis of Vzz holds 1.87 electrons, and the two across it 1.76 each on average; Cl4's p orbital along the axis of Vzz holds 1.89 electrons, and the two across it 1.76 each on average. These counts move charge from anions to cations, so they compare only between sites with like neighbours, and to about 0.03 electron. In our tests such counts followed large changes of a gradient, but not always those of about 10%.", "The remaining notes are on the crystal's structure and ground state.", "In r²SCAN+rVV10, a gap as narrow as this crystal's is often half the real one, or less."]}, "run_times": {"this_property": ["r²SCAN+rVV10 single point with electric field gradients (26 atoms, 4×4×4 k-mesh, spin-polarised): 3.6 min on 16 vCPUs (Intel Xeon).", "r²SCAN+rVV10 single point (26 atoms, 4×4×4 k-mesh, spin-polarised): 2.5 min on 16 vCPUs (Intel Xeon).", "Together these used 99 vCPU-minutes."]}}